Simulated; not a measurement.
{"material": "amorphous SiO₂/largely crystalline HfO₂ with an oxide layer of 75% Nd and 25% Mo", "family": "dipole layers between amorphous silica and largely crystalline hafnia", "design": {"dopant": "Nd", "codopant": "Mo", "share": 25}, "added_cations_1e14_per_cm2": {"Mo": 1.81, "Nd": 5.44}, "method": "Learned potentials made this structure. NEP89 quenched the two films, and PET-MAD relaxed them, and then, with every mass set to 25 u, melted the middle of the stack at 5000 K, held it at 3200 K for 4.5 ps, cooled it to 1400 K in 9 ps and then to 100 K, and relaxed it. r²SCAN in our DFT code at 500 eV (PAW, Γ point, dipole correction) then relaxed it for up to 12 steps, towards 0.12 eV/Å. Atoms tagged 0 stayed where the potentials put them, and those tagged 2 moved as one body. The undoped stacks' and crystalline oxides' values were calculated beforehand in our DFT code, with the same PAW files. A threshold shift is the vacuum step of a blank, which is the same stack with a layer of HfO₂, less this stack's. The learned potential is poor for open 4f shells, so it melted La in place of Nd, and only the DFT relaxation tells the two apart. There Nd is trivalent, with its 4f electrons held in the core, so their levels are left out of the gap.", "check_against_measurements": "This method missed its check: for six elements, differences between mean shifts were 0.32 V off, where 0.25 was allowed and predicting no change gives 0.44. That supports a large change's direction, and not its size. The other quantities are unchecked. No measured shift was compared for Mo. No measured shift was compared for Nd.", "limits": "There is no silicon channel, gate metal or fixed charge, and the layer was put at the interface by hand. The potentials have no explicit long-range electrostatics. PET-MAD's energies favour large dipoles more than r²SCAN's do, so it probably exaggerates differences between layers. The slab's free faces can set its gap. The melt's height is fixed by an assumed volume for each oxide, which the added thickness mostly repeats.", "note": "This is one small glass. Its step scatters from glass to glass by 0.6 to 1.2 V, depending on the layer, so only the mean of many is a prediction. A state's shares are as our DFT code divides it among the atoms, and another division would give other shares.", "caution": "Some of these results are doubtful; see the notes after them.", "zero_of_the_shifts": "The blank only adds HfO₂ to HfO₂, which should shift nothing, yet its vacuum step lies 0.26 ± 0.05 V from that of the stack with no layer, for an unknown cause. So the zero of these shifts is unsure by about that much, and those from the blank were mostly more negative than the measured ones.", "threshold_shift_of_all_cells_V": {"mean": -0.444, "standard_error": 0.076, "cells": 126, "mean_from_the_stack_with_no_layer": -0.181}, "r2SCAN": {"vacuum_step_hafnia_less_silica_eV": -2.358, "slab_gap_eV": 1.685, "highest_filled_state_shares": {"O": 0.96, "Si": 0.04, "Hf": 0.0, "Nd": 0.01, "Mo": 0.0}, "lowest_empty_state_shares": {"O": 0.39, "Si": 0.02, "Hf": 0.02, "Nd": 0.0, "Mo": 0.57}, "threshold_shift_V": 1.351, "largest_force_left_eV_per_angstrom": 0.696, "dopants": {"Mo": {"effective_coordination_number": 4.64, "oxygen_bond_angstrom": 1.835, "share_of_its_oxygens_on_Si": 0.3, "share_of_its_oxygens_on_Hf": 0.3}, "Nd": {"effective_coordination_number": 5.63, "oxygen_bond_angstrom": 2.397, "share_of_its_oxygens_on_Si": 0.52, "share_of_its_oxygens_on_Hf": 0.36}}, "Si_O_Si_bridges": 41, "oxygens_on_one_Si": 14, "O_O_bonds": 0}, "structure_from_the_learned_potentials": {"cell_angstrom": [10.5, 10.5, 30.0], "elements": "O Si O Si O O O O O O Si O Si O O O O Si O Si O O O Si O O Si O O O O Si Si Si O O Si O Si O O O O O O O Si Si Si O Si O Si Si O Si O O O O Si O Si Si O O O O O O Si O O Hf O O Hf Hf Hf Hf O Hf O O Hf O Hf Hf Hf Hf O Hf O O O Hf O O Hf Hf O O O O O O O O O O O Hf Hf O O O O O Hf O Hf Hf O Hf Hf O O O Hf O O O O O O O Hf O O O O O O O Nd Mo O O Nd Mo O O O O O O O Nd Nd Nd O O O O O Nd O", "tags": "01110011101001001010010001100110000011100011000111010000011110111111101121121222211212222111122112211222212212121121222121121112222112111112121111111111111111111111111", "positions_angstrom": [[3.092, 1.121, 7.74], [1.839, 6.424, 11.114], [5.254, 6.247, 9.968], [1.741, 9.435, 11.21], [2.183, 6.984, 5.949], [3.866, 6.94, 7.99], [1.885, 2.263, 9.769], [9.724, 8.496, 9.638], [0.497, 9.364, 12.258], [9.058, 6.115, 8.658], [4.53, 9.826, 12.233], [5.565, 9.463, 7.582], [1.804, 0.98, 8.706], [0.262, 6.374, 10.745], [3.583, 2.873, 5.926], [0.832, 9.074, 6.588], [7.49, 0.378, 12.228], [8.568, 6.41, 7.148], [1.778, 10.248, 9.796], [7.041, 9.083, 8.143], [3.903, 4.361, 8.223], [2.273, 7.952, 10.863], [1.005, 6.893, 8.261], [4.42, 4.039, 6.709], [9.868, 6.897, 6.258], [9.163, 3.564, 15.678], [3.746, 7.229, 17.178], [9.535, 0.22, 5.58], [8.294, 2.97, 8.209], [0.421, 3.884, 11.423], [4.301, 4.842, 13.895], [8.001, 0.454, 6.112], [0.483, 0.132, 6.314], [3.167, 1.306, 6.135], [6.786, 10.088, 5.374], [8.024, 4.979, 6.525], [2.786, 4.56, 13.266], [4.944, 9.776, 13.785], [6.554, 1.131, 11.182], [7.524, 7.674, 7.39], [7.779, 2.079, 5.934], [0.487, 0.898, 7.761], [6.794, 8.628, 9.68], [6.39, 4.897, 16.966], [7.997, 10.326, 7.641], [5.934, 3.531, 6.916], [3.774, 6.914, 6.345], [7.906, 2.298, 9.652], [1.658, 2.786, 11.284], [2.889, 10.005, 12.277], [7.532, 3.424, 6.857], [2.923, 3.395, 12.094], [3.947, 5.738, 9.096], [5.308, 9.598, 5.985], [4.627, 8.132, 5.634], [0.841, 7.464, 6.737], [4.285, 0.281, 5.568], [7.166, 0.816, 9.654], [5.021, 0.678, 11.442], [7.858, 8.296, 14.244], [9.894, 2.694, 11.912], [4.343, 5.45, 5.881], [10.24, 7.019, 9.336], [6.022, 7.509, 10.686], [6.8, 2.773, 10.838], [2.204, 5.947, 12.625], [0.723, 1.704, 12.219], [2.72, 5.52, 10.111], [7.221, 7.136, 11.651], [1.712, 0.873, 5.503], [8.058, 3.166, 14.524], [9.268, 2.167, 10.52], [3.796, 3.054, 22.619], [6.515, 8.661, 18.381], [5.362, 10.479, 18.612], [8.996, 8.301, 24.574], [1.739, 8.344, 18.986], [10.293, 3.05, 24.202], [2.382, 8.302, 23.101], [5.045, 3.05, 24.203], [6.517, 10.05, 22.811], [6.511, 1.392, 19.46], [5.345, 8.608, 20.388], [9.045, 6.549, 22.616], [9.138, 10.088, 20.514], [8.996, 1.303, 24.573], [10.293, 6.549, 24.201], [10.294, 10.049, 24.202], [7.63, 1.3, 23.098], [1.306, 4.691, 19.361], [2.745, 8.293, 20.828], [3.981, 3.136, 20.477], [8.868, 3.007, 13.117], [9.045, 10.049, 22.616], [3.747, 8.303, 24.577], [6.682, 4.726, 19.087], [0.218, 9.631, 19.341], [3.747, 4.807, 24.578], [2.381, 4.803, 23.102], [4.464, 6.755, 20.513], [0.738, 1.22, 17.315], [0.937, 4.8, 24.624], [3.747, 1.303, 24.576], [8.996, 4.802, 24.574], [1.268, 6.552, 22.813], [9.662, 10.32, 15.319], [9.047, 3.05, 22.615], [6.19, 8.299, 24.622], [7.931, 2.827, 18.877], [6.518, 3.05, 22.813], [5.132, 1.359, 20.888], [5.044, 10.049, 24.203], [1.294, 1.237, 19.282], [8.356, 8.208, 20.798], [6.189, 1.3, 24.624], [3.389, 6.736, 18.762], [1.267, 3.05, 22.814], [1.268, 10.052, 22.814], [7.631, 4.8, 23.098], [7.861, 1.316, 21.021], [2.38, 1.302, 23.102], [9.226, 6.341, 20.464], [8.619, 5.518, 18.734], [7.63, 8.301, 23.098], [4.029, 10.168, 20.456], [2.68, 4.801, 20.892], [7.906, 10.312, 18.954], [3.796, 10.052, 22.618], [5.044, 6.55, 24.202], [6.517, 6.55, 22.811], [3.796, 6.553, 22.618], [7.825, 4.736, 20.946], [0.49, 6.772, 19.436], [0.938, 8.301, 24.626], [5.406, 3.032, 18.926], [2.615, 1.337, 20.96], [9.237, 3.039, 20.515], [5.196, 4.86, 20.589], [10.409, 4.725, 20.887], [0.938, 1.3, 24.626], [0.112, 3.066, 19.031], [6.189, 4.799, 24.624], [2.865, 0.748, 15.373], [2.7, 10.187, 18.943], [8.96, 1.454, 16.937], [5.343, 4.637, 15.49], [1.163, 4.948, 17.378], [5.0, 8.261, 17.103], [8.651, 8.937, 11.623], [8.61, 8.815, 15.684], [7.274, 9.961, 16.522], [6.886, 4.361, 14.456], [2.62, 2.976, 18.923], [4.088, 5.93, 16.248], [2.346, 8.057, 16.978], [10.341, 1.27, 20.706], [1.858, 4.046, 14.461], [9.658, 5.713, 16.678], [2.139, 2.892, 16.329], [1.471, 9.793, 14.55], [10.168, 7.824, 15.668], [7.313, 1.868, 15.132], [6.138, 6.701, 19.13], [4.691, 3.088, 15.916], [8.076, 7.747, 17.211], [5.258, 0.424, 15.583], [4.928, 8.479, 11.44]]}, "structure_after_r2SCAN": {"cell_angstrom": [10.5, 10.5, 30.0], "elements": "O Si O Si O O O O O O Si O Si O O O O Si O Si O O O Si O O Si O O O O Si Si Si O O Si O Si O O O O O O O Si Si Si O Si O Si Si O Si O O O O Si O Si Si O O O O O O Si O O Hf O O Hf Hf Hf Hf O Hf O O Hf O Hf Hf Hf Hf O Hf O O O Hf O O Hf Hf O O O O O O O O O O O Hf Hf O O O O O Hf O Hf Hf O Hf Hf O O O Hf O O O O O O O Hf O O O O O O O Nd Mo O O Nd Mo O O O O O O O Nd Nd Nd O O O O O Nd O", "tags": "01110011101001001010010001100110000011100011000111010000011110111111101121121222211212222111122112211222212212121121222121121112222112111112121111111111111111111111111", "positions_angstrom": [[3.092, 1.121, 7.74], [1.815, 6.494, 11.064], [5.296, 6.196, 9.948], [1.61, 9.5, 11.139], [2.183, 6.984, 5.949], [3.866, 6.94, 7.99], [2.076, 2.273, 9.695], [9.681, 8.51, 9.532], [0.293, 9.554, 12.02], [9.058, 6.115, 8.658], [4.468, 9.788, 12.016], [5.565, 9.463, 7.582], [1.804, 0.98, 8.706], [0.225, 6.429, 10.749], [3.583, 2.873, 5.926], [0.832, 9.074, 6.588], [7.233, 0.618, 12.559], [8.568, 6.41, 7.148], [1.744, 10.241, 9.712], [7.041, 9.083, 8.143], [3.903, 4.361, 8.223], [2.177, 8.028, 10.824], [1.005, 6.893, 8.261], [4.42, 4.039, 6.709], [9.868, 6.897, 6.258], [9.723, 4.157, 15.222], [4.834, 8.037, 16.488], [9.535, 0.22, 5.58], [8.294, 2.97, 8.209], [0.718, 4.028, 11.153], [4.504, 4.893, 13.75], [8.001, 0.454, 6.112], [0.483, 0.132, 6.314], [3.167, 1.306, 6.135], [6.786, 10.088, 5.374], [8.024, 4.979, 6.525], [2.991, 4.721, 13.13], [4.833, 9.704, 13.57], [6.544, 1.194, 11.199], [7.524, 7.674, 7.39], [7.779, 2.079, 5.934], [0.487, 0.898, 7.761], [6.79, 8.637, 9.672], [7.185, 5.721, 16.347], [7.997, 10.326, 7.641], [5.934, 3.531, 6.916], [3.774, 6.914, 6.345], [8.047, 2.251, 9.652], [1.942, 2.913, 11.15], [2.842, 10.091, 12.123], [7.532, 3.424, 6.857], [3.177, 3.534, 11.982], [3.947, 5.738, 9.096], [5.308, 9.598, 5.985], [4.627, 8.132, 5.634], [0.841, 7.464, 6.737], [4.285, 0.281, 5.568], [7.534, 0.657, 9.924], [5.034, 0.612, 11.213], [8.701, 8.649, 13.878], [10.191, 2.879, 11.685], [4.343, 5.45, 5.881], [10.229, 7.036, 9.315], [5.999, 7.508, 10.655], [6.815, 2.762, 10.682], [2.319, 6.083, 12.551], [0.975, 1.903, 12.106], [2.706, 5.581, 10.08], [7.16, 7.301, 11.712], [1.712, 0.873, 5.503], [8.535, 3.678, 14.226], [9.464, 2.276, 10.394], [5.009, 3.694, 21.917], [7.704, 9.307, 17.77], [6.531, 11.083, 18.049], [10.21, 8.94, 23.871], [2.903, 8.969, 18.41], [11.506, 3.689, 23.5], [3.595, 8.942, 22.399], [6.258, 3.69, 23.501], [7.73, 10.69, 22.109], [7.659, 2.048, 18.779], [6.541, 9.23, 19.781], [10.259, 7.188, 21.914], [10.278, 10.731, 19.835], [10.209, 1.942, 23.871], [11.506, 7.189, 23.499], [11.508, 10.688, 23.5], [8.843, 1.939, 22.396], [2.467, 5.315, 18.711], [3.939, 8.922, 20.183], [5.172, 3.782, 19.778], [9.139, 3.293, 12.787], [10.258, 10.688, 21.914], [4.96, 8.942, 23.875], [7.858, 5.364, 18.306], [1.404, 10.25, 18.789], [4.96, 5.446, 23.875], [3.594, 5.442, 22.4], [5.677, 7.379, 19.826], [1.784, 1.685, 16.712], [2.15, 5.44, 23.922], [4.96, 1.943, 23.874], [10.21, 5.441, 23.872], [2.481, 7.191, 22.11], [10.731, 10.731, 14.878], [10.26, 3.69, 21.913], [7.403, 8.939, 23.919], [9.102, 3.427, 18.153], [7.732, 3.689, 22.111], [6.303, 2.025, 20.23], [6.258, 10.689, 23.5], [2.415, 1.817, 18.687], [9.5, 8.853, 20.097], [7.402, 1.939, 23.922], [4.595, 7.48, 18.049], [2.481, 3.69, 22.112], [2.481, 10.692, 22.111], [8.844, 5.439, 22.396], [9.014, 1.96, 20.328], [3.593, 1.941, 22.4], [10.345, 6.967, 19.675], [9.857, 6.036, 17.937], [8.843, 8.94, 22.396], [5.237, 10.814, 19.775], [3.881, 5.458, 20.195], [9.107, 11.005, 18.237], [5.009, 10.691, 21.916], [6.257, 7.189, 23.5], [7.73, 7.189, 22.109], [5.01, 7.192, 21.915], [9.003, 5.379, 20.223], [1.664, 7.413, 18.811], [2.152, 8.94, 23.923], [6.584, 3.675, 18.26], [3.789, 1.955, 20.292], [10.391, 3.698, 19.791], [6.392, 5.496, 19.865], [11.546, 5.377, 20.188], [2.152, 1.939, 23.924], [1.305, 3.667, 18.356], [7.402, 5.438, 23.922], [4.144, 1.361, 15.012], [3.858, 10.815, 18.308], [9.936, 1.939, 16.277], [5.998, 5.259, 15.032], [2.432, 5.602, 16.763], [6.151, 8.98, 16.451], [8.587, 9.141, 11.411], [9.719, 9.203, 15.163], [8.381, 10.437, 15.929], [7.388, 4.82, 13.899], [3.773, 3.56, 18.281], [4.982, 6.845, 15.428], [3.438, 8.889, 16.354], [11.478, 1.914, 20.066], [1.984, 4.282, 14.311], [10.987, 5.986, 15.792], [3.274, 3.268, 15.877], [2.648, 10.251, 14.578], [11.273, 8.205, 15.008], [7.928, 2.38, 14.956], [7.389, 7.353, 18.508], [5.574, 3.821, 15.884], [9.324, 8.351, 16.763], [6.325, 0.554, 14.775], [4.782, 8.437, 11.225]]}, "notes_on_the_results": {"known_limit": "Where our DFT code holds a lanthanide's 4f shell in the core, it uses pslibrary's PAW files with an added f projector. That projector was set by agreement with VASP, so a repeat in VASP isn't wholly independent. "}, "run_times": ["melt and quench of 2 cells with the learned potential PET-MAD, 64 runs (167 atoms): 3,159 to 6,174 s each on 4 vCPUs (AMD EPYC).", "r²SCAN relaxation in our DFT code, 128 runs (167 atoms): 173 to 892 s each on 16 vCPUs (AMD EPYC, Intel Xeon).", "HSE06 single point in our DFT code, 4 runs (167 atoms): 528 to 905 s each on 16 vCPUs (AMD EPYC)."]}